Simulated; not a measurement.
{"formula": "Mg2IrIn", "space_group": "P4/mmm", "property": "orbital make-up of the electronic states", "method": {"name": "r²SCAN, with Löwdin's projections of the states", "program": "our DFT code", "known_error": "In our tests on 61 crystals, our DFT code and VASP agreed within 0.05 eV on a centre and 1 point on a share nine times in ten, but another choice of orbitals often changes a share by 10 to 60% of itself, and typically moves a centre by 0.1 eV, or by 0.3 for an early metal's d and 0.7 for a metal's p."}, "notes": ["Our DFT code projects the states on free atoms' orbitals, made orthogonal by Löwdin's method, and our own script averages over energy, so counts and shares are approximate.", "A shell's centre is the mean energy of the middle 80% of its filled states, over all its element's atoms, and its marks are the means around their 10% and 90% points. Its count includes its share of the bonds, so a formally empty shell has one too.", "Energies are from the Fermi level, and states are counted down to −12 eV, or −17 for In 5s and In 5p. A shell may have gaps between its marks, so its centre is a mean and needn't be a level. Weight in a distant band can pull a mark far out, and the centre too.", "Densities of states are of both spins, and are converged to about 5%, except beside narrow peaks and in dips. Those at the Fermi level are averaged over about 0.1 eV, so beside a steep edge they take in its tail.", "The rest of the states lies in shells that aren't named, such as most elements' outer s, or in no orbital, as between the atoms. Most metals' empty p shells aren't projected on, so their neighbours' counts and shares take in part of that weight.", "These states are calculated without spin–orbit coupling, which would split In 5p and Ir 5d."], "caution": "The crystal's structure or ground state is in some doubt; see the notes after the results.", "structure": {"cell": {"a": 3.184, "c": 7.24}, "sites": [["Mg", "2g", 0, 0, 0.1989], ["Ir", "1c", 0.5, 0.5, 0], ["In", "1d", 0.5, 0.5, 0.5]], "relaxed_in": "r²SCAN", "starting_structure": "a calculated one from the Alexandria database"}, "values": {"filled_shells": {"Ir 5d": {"electrons_per_atom": 8.6, "centre_eV": -2.23, "lower_mark_eV": -3.8, "upper_mark_eV": -1.0}, "In 5s": {"electrons_per_atom": 1.4, "centre_eV": -5.53, "lower_mark_eV": -8.6, "upper_mark_eV": -1.5}, "In 5p": {"electrons_per_atom": 2.6, "centre_eV": -3.18, "lower_mark_eV": -6.9, "upper_mark_eV": -0.6}}, "states_at_the_fermi_level_per_eV_per_atom": 0.3, "mean_states_per_eV_per_atom_in_ranges_from_the_fermi_level": {"−1.5 to 0 eV": 0.62, "−0.3 to 0 eV": 0.34, "0 to 0.3 eV": 0.29, "0 to 1.5 eV": 0.28}, "shares_at_the_fermi_level_percent": {"In 5p": 36, "Ir 5d": 30, "In 5s": 7, "the rest": 27}, "states_at_the_fermi_level_per_eV_per_atom_of_its_element": {"Ir 5d": 0.37, "In 5s": 0.085, "In 5p": 0.43}}, "ground_state": {"method": "r²SCAN", "program": "our DFT code", "energy_above_hull_meV_per_atom": 73, "magnetic_order": "none"}, "notes_on_the_results": {"notes": ["Within 1.5 eV of the Fermi level the density of states, per eV and atom and averaged over about 0.1 eV, is highest (1.17) at the lower end of that range. Within 1.5 eV of the Fermi level it is lowest (0.26) at +1.40 eV.", "The remaining notes are on the crystal's structure and ground state.", "The crystal lies 73 meV per atom above another structure of this formula, one from OQMD in space group P6_3/mmc."]}, "run_times": {"this_property": ["Our DFT code, r²SCAN single point with density of states (4 atoms, 605 k-points, 3,969-point k-mesh for the density of states): 23 s on 4 vCPUs (Intel Xeon)."]}}